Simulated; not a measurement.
{"formula": "CrRuF6", "space_group": "R-3", "property": "Mössbauer parameters", "of": {"nucleus": "99Ru"}, "method": {"name": "r²SCAN", "program": "dft", "known_error": "In our tests its isomer shifts missed 11 measured ones by 0.06 mm/s on average, of a range of 1.9."}, "notes": ["The parameters are for atoms at rest. Velocities are for the γ ray of 89.4 keV. They are calculated without the U, on the structure and in the magnetic order that r²SCAN+U gave. The coupling is eQVzz, for the excited level's tabulated quadrupole moment Q of +231 mb (Stone, IAEA, INDC(NDS)-0833, 2021).", "The hyperfine field rests on the calculated magnetic order, leaves out its orbital and dipolar parts, which can be as large, and isn't given as a value. In our tests on two oxides, with parallel spins, it was 0.9 and 2.9 times the measured one.", "The isomer shift is against Ru metal, from the density at the nucleus by a straight line that is fitted to the measured shifts of 11 sites. Four of those are complex ions, which we calculated in salts of our own choice. We haven't compared this nucleus's calculated couplings with measured ones.", "The gradients are those of the magnetic state, whose order, uneven filling of the orbitals or slight distortion can give a site a gradient or an asymmetry that the structure's symmetry forbids.", "The gradient at Ru depends on how its open d shell is filled, which spin–orbit coupling, left out here, can change. In our tests on four salts of Fe with nearly degenerate d orbitals, the splittings were mostly 1.6 to 3 times too large.", "The remaining notes are on the crystal's structure and ground state.", "r²SCAN+U can choose the wrong magnetic order, or give one to a crystal that really has none."], "caution": "The crystal's structure or ground state is in some doubt; see the notes after the results.", "structure": {"cell": {"a": 4.944, "c": 13.525}, "sites": [["Cr", "3a", 0, 0, 0], ["Ru", "3b", 0, 0, 0.5], ["F", "18f", -0.0251, 0.3148, 0.4144]], "relaxed_in": "r²SCAN+U (U = 1 eV on Cr)", "starting_structure": "a calculated one from the Open Quantum Materials Database"}, "values": {"sites": {"Ru": {"isomer_shift_mm_per_s": -0.78, "quadrupole_coupling_mm_per_s": 1.51, "Vzz_1e21_V_per_m2": 19.5, "asymmetry": 0, "Vzz_axis": "along c", "contact_hyperfine_field_T": null}}}, "ground_state": {"method": "r²SCAN+U", "program": "dft", "energy_above_hull_meV_per_atom": 12, "magnetic_order": "ferrimagnetic"}, "notes_on_the_results": {"notes": ["At Ru the calculation gives a contact hyperfine field of +25.4 T, counted as positive along the crystal's net spin moment.", "By Löwdin's projections, Ru's d orbitals hold 6.18 electrons, and dxy + dx²−y² − (dxz + dyz)/2 − dz² is +0.57, with z along the axis of Vzz. These counts move charge from anions to cations, so they compare only between sites with like neighbours, and to about 0.03 electron. A positive imbalance makes Vzz more positive, but uneven p orbitals, which aren't counted, often outweigh it.", "The remaining notes are on the crystal's structure and ground state.", "The crystal has moments on Ru, which has no U, and in our tests on such compounds the gap in r²SCAN+U was typically a third of HSE06's.", "The ground state leaves out spin–orbit coupling, which is strong on Ru, and can change or remove the moments, and with them the order and any gap."]}, "run_times": {"this_property": ["r²SCAN single point, 2 runs (8 atoms, spin-polarised): 8 s (100 k-points) and 15 s (432 k-points) on 4 vCPUs (AMD EPYC).", "r²SCAN single point with electric field gradients (8 atoms, 432 k-points, spin-polarised): 28 s on 4 vCPUs (AMD EPYC).", "r²SCAN single point (8 atoms, 432 k-points, spin-polarised): 33 s on 4 vCPUs (AMD EPYC).", "Together these used 5.6 vCPU-minutes."]}}